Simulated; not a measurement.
{"fragment": "MoO2(HCl)(NH2)", "formula": "MoH3NO2Cl", "face": "β-Mo₂N(001)", "about": "Part of a network of reactions for the thermal atomic layer deposition of Mo2N on itself. The slab was cut from the crystal at rev-vdW-DF2's lattice (a = 4.244, c = 7.987 Å), and is 10.3 Å thick, with its lowest 67% of atoms held and Mo and N outermost. In rev-vdW-DF2 it had the lowest surface energy of 12 endings with the film's own formula, of 8 low-index faces that aren't polar, each in its smallest cell. In rev-vdW-DF2's tests of this slab with Cl, CO and an adatom, a finer k-mesh than the energies' moved an energy of adsorption by up to 0.03 eV (1.3%), a wider cell (where the site was the same) by 0.01 eV (0.4%), and more held layers by 0.01 eV (0.6%), where the percentages are of those energies' mean size. In rev-vdW-DF2 3.5% of the bulk crystal's phonon modes are imaginary, down to 125i cm⁻¹, so it may distort, though this slab didn't. By that functional's static energies this ending would take up more N wherever the film is stable, so a lone fragment here binds to a face that would probably be partly covered. Vibrations are taken on a rigid slab, so by the reduced mass the stretch of a bond to one of its N, other than H's, can be a quarter or more too low. The film is taken to be this form of the crystal, though it may grow in another, or be amorphous.", "method": "Plane-wave PAW DFT. rev-vdW-DF2 made the structures and vibrations, from starts that learned potentials proposed, and r²SCAN+rVV10, optB88-vdW and RPBE are single points on those structures. optB88-vdW is close kin to rev-vdW-DF2, so their agreement shows little, and RPBE has no dispersion, so it binds large fragments too weakly. A star marks what is adsorbed. Each fragment is alone in its cell on a clean face, where a film that grows is crowded and rough. Energies are electronic, with no zero-point energy unless they say so. The slab is Mo72N36, with its lowest 72 atoms held, in a cell of 1.08 nm² by 27.5 Å, with a dipole correction. Its k-mesh is 2×2 shifted for structures and 3×3 shifted for energies, which are extrapolated from a Gaussian smearing of 0.2 eV. Each energy had a search for lower electronic states. rev-vdW-DF2's also tested for a magnet, and the other methods have spin only where it found one. Free molecules and solids were relaxed in rev-vdW-DF2 too, in cells and meshes of their own, and each method has one cutoff for them and the slab. Atoms count as bonded within 1.22 times the sum of their covalent radii plus 0.1 Å, and hollows of different stacking aren't told apart. Wavenumbers are with the slab held still, so by the reduced mass the stretch of a bond to one of its atoms is too low, by up to about half where that atom is much the lighter.", "search": "The learned potential PET-MAD relaxed 112 starts, which were made by docking it at random sites. It then tried 96 changes to the lowest. Another learned potential relaxed 144 more starts. DFT relaxed 4 of the proposed structures.", "known_errors": ["Against 9 binding energies of H, O and small molecules on Ru, Rh and Ir, derived from measurements, the mean absolute error was 0.33 eV (29% of the mean size) in rev-vdW-DF2, 0.49 (43%) in r²SCAN+rVV10, 0.33 (29%) in optB88-vdW and 0.29 (25%) in RPBE. In rev-vdW-DF2, all of them were too strong. RPBE's error is mostly that of NH₃ and two alkanes, which it binds too weakly or not at all. In rev-vdW-DF2, 7 differences between them of over 0.2 eV (0.61 on average) were 25% off, and 100% had the right sign. So rev-vdW-DF2 missed our pass mark (0.2 eV and 25%, with differences under 50% off and 85% right in sign). Trends between faces are barely tested. No measured case had a halogen, a precursor or a large ligand, or was on Mo or a compound.", "In all 26 whole reactions that were checked against tabulated enthalpies (of metal halides, carbonyls and RuO₄), all four methods put the way from the gaseous precursor to the film too far uphill, by a mean 1.6 to 1.9 eV a molecule (47% to 57% of the mean size). Their spread doesn't show this error, and how it's shared among the steps is unknown.", "A random 75 early fragments were searched again, about three times as hard and from another seed. In rev-vdW-DF2 that found a state over 0.1 eV lower (3% of a mean formation energy) in 6 of them, by at most 0.8 eV. The larger ones among them had had about 50 to 65 starts on PET-MAD, where later ones have 112."], "first_starts_that_became_something_else_on_PET-MAD": {"MoO2(NH2)Cl* + H*": 50, "MoO2(NH2)* + Cl* + H*": 24, "MoO2(NH3)* + Cl*": 9, "MoO(NH2)(OH)* + Cl*": 8, "others": 19}, "formation_energy_eV": {"reaction": "Mo(solid) + HCl(g) + NH3(g) + 2 H2O(g) → MoO2(HCl)(NH2)* + 2.5 H2(g)", "rev-vdW-DF2": -3.39, "r²SCAN+rVV10": -3.58, "optB88-vdW": -3.7, "RPBE": -1.92, "range": "1.78 eV, 57% of their mean size (0.31 eV without RPBE)", "signs": "agree"}, "in_rev-vdW-DF2": {"bonded": "Mo to 4 Mo; N to 1 Mo; O to 1 Mo (×2)", "bonds_to_the_slab_Å": {"Mo1–Mo(s)": [2.71, 2.72, 2.85, 2.98], "N4–Mo(s)": [2.18], "O7–Mo(s)": [2.03], "O8–Mo(s)": [2.0]}, "own_bonds_Å": {"Cl2–H3": 1.33, "Mo1–N4": 2.13, "N4–H5": 1.03, "N4–H6": 1.02, "Mo1–O7": 1.84, "Mo1–O8": 1.86}, "bader_charge_e": -1.03, "bader_charges_e": {"Mo1": 1.41, "Cl2": -0.37, "H3": 0.37, "N4": -1.2, "H5": 0.36, "H6": 0.36, "O7": -0.98, "O8": -0.98}, "work_function_eV": {"clean": 4.15, "with_it": 4.24}, "d_band_centre_of_the_bonded_atoms_when_clean_eV": -0.3, "largest_move_of_a_slab_atom_Å": 0.14, "wavenumbers_cm-1": "36 42 79 101 125 156 195 215 276 375 407 445 450 518 530 586 651 699 711 758 1494 2363 3341 3429", "structure_Å": "Mo1 0.00 0.00 1.69; Cl2 -0.70 -0.74 4.53; H3 -1.31 -1.34 3.51; N4 -1.17 1.76 2.00; H5 -1.99 1.60 2.58; H6 -0.73 2.63 2.32; O7 1.53 -1.02 1.86; O8 -1.41 -1.21 1.74; Mo(s) 1.52 1.64 -0.28; Mo(s) -1.42 -1.26 -0.26; Mo(s) 1.57 -1.21 -0.16; Mo(s) -1.34 1.68 -0.17"}, "doubts": ["Some of these results are doubtful; see the notes after them."], "notes_on_the_results": {"doubts": ["In DFT 2 of its 4 starts didn't stay whole, and the lowest of those became MoO(NH2)(OH)Cl*, so this minimum may be a high and short-lived one, whose energy is no guide to how strongly the face binds it."]}, "run_times": ["a search for a fragment's poses with the learned potential PET-MAD (116 atoms): 1,205 s on 16 vCPUs (AMD EPYC).", "relaxations with a learned potential, and not DFT (116 atoms): 38 s on one shared H100.", "rev-vdW-DF2 relaxation of a slab, 5 runs (108 to 116 atoms): 56 to 488 s each on 16 vCPUs (AMD EPYC, Intel Xeon).", "rev-vdW-DF2 single point on a slab, with a search for lower electronic states, 3 runs (108 to 116 atoms): 31 to 1,487 s each on 16 vCPUs (AMD EPYC, Intel Xeon).", "r²SCAN+rVV10 single point on a slab, with a search for lower electronic states, 2 runs (108 to 116 atoms): 227 to 302 s each on 16 vCPUs (AMD EPYC, Intel Xeon).", "optB88-vdW single point on a slab, with a search for lower electronic states, 2 runs (108 to 116 atoms): 95 to 189 s each on 16 vCPUs (Intel Xeon).", "RPBE single point on a slab, with a search for lower electronic states, 2 runs (108 to 116 atoms): 82 to 122 s each on 16 vCPUs (AMD EPYC, Intel Xeon).", "rev-vdW-DF2 force constants of an adsorbate by finite differences in the DFT code, 2 runs (116 atoms): 667 to 868 s each on 16 vCPUs (Intel Xeon)."]}